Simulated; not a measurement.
{"formula": "Lu6Mn23", "space_group": "Fm-3m", "property": "magnetic ground state among collinear orders", "method": {"name": "r²SCAN", "program": "dft", "known_error": "On metals of V to Ni other than oxides and halides in our tests, it told rightly whether a magnet has a net moment or is an antiferromagnet in 82 of 96, made strong magnets' net moments 14% too large on average, and gave moments to 13 of 22 that have no magnetic order. Its competing phases and elements may have used any of our builds. Put on one zero, their energies agreed within 0.13 meV per atom in nine of ten, but about one magnetic run in fifty ended in another state."}, "notes": ["The moments are spins alone, and a site's is that within a sphere whose radius is about 0.4 of its atom's shortest bond.", "A label such as Mn1 counts that element's sites, in the structure's order.", "The polarisation is averaged over about 0.1 eV.", "Moments that are too large can reverse the polarisation's sign, as they do in iron.", "In our tests r²SCAN made most magnetic metals' net moments too large, a few by over half. A weak moment can be several times too large, and even a large one may not be real.", "r²SCAN's large moments on Mn made several metals' volumes over 5% too large in our tests."], "caution": "Some of these results are doubtful; see the notes after them.", "structure": {"cell": {"a": 12.538}, "sites": [["Lu", "24e", 0.2975, 0, 0], ["Mn", "4a", 0, 0, 0], ["Mn", "24d", 0, 0.25, 0.25], ["Mn", "32f", 0.1192, 0.1192, 0.1192], ["Mn", "32f", 0.3232, 0.3232, 0.3232]], "relaxed_in": "r²SCAN", "starting_structure": "a calculated one from the Materials Project"}, "values": {"magnetic_order": "ferrimagnetic", "kind_of_order_is_decided_in_this_method": true, "net_moment_μB_per_formula_unit": 34.61, "magnetisation_T": 0.82, "site_moments_μB": {"Lu": 0.12, "Mn1": -3.26, "Mn2": -3.52, "Mn3": 3.75, "Mn4": 3.25}, "spin_polarisation_at_fermi_level_percent": 64, "list_of_orders": [{"order": "the ground state's order (spins opposed in all of the Mn2–Mn4 pairs at 2.57 Å, all of the Mn1–Mn3 pairs at 2.59 Å, none of the Mn3–Mn4 pairs at 2.75 Å and none of the Mn3–Mn3 pairs at 2.99 Å)", "energy_meV_per_magnetic_atom": 0}, {"order": "spins opposed in all of the Mn2–Mn4 pairs at 2.57 Å, none of the Mn1–Mn3 pairs at 2.59 Å, none of the Mn3–Mn4 pairs at 2.75 Å and none of the Mn3–Mn3 pairs at 2.99 Å", "energy_meV_per_magnetic_atom": 46}, {"order": "spins opposed in all of the Mn2–Mn4 pairs at 2.57 Å, half of the Mn1–Mn3 pairs at 2.59 Å, half of the Mn3–Mn4 pairs at 2.75 Å and all of the Mn3–Mn3 pairs at 2.99 Å", "energy_meV_per_magnetic_atom": 49}]}, "measured": ["The measured net moment is 9.2 μB per formula unit, from a rounded 0.4 μB per Mn atom, by magnetisation measurements (DeSavage et al., Journal of Applied Physics, 1965).", "A measured moment includes the orbital part, which a calculation without spin–orbit coupling leaves out.", "Measured: saturation moment per atom 0.317 μB (spontaneous magnetization).", "Measured: saturation moment per atom 0.317 μB."], "ground_state": {"method": "r²SCAN", "program": "dft", "energy_above_hull_meV_per_atom": 0}, "notes_on_the_results": {"notes": ["By their coarse meshes of k-points, the list's energies can be several meV off.", "Spins are opposed in all of the Mn2–Mn4 pairs at 2.57 Å and in all of the Mn1–Mn3 pairs at 2.59 Å.", "This is the lowest state found from 79 collinear starts. The list's distances and energies, per Mn, are from rougher runs with fewer k-points, on the structure relaxed from parallel spins. Some spins of a parallel start turned over by themselves, so there is no relaxed parallel state to compare with. The list leaves out further states, from +57 up.", "It isn't a half-metal: the minority spin has a gap of 0.08 eV, but the Fermi level lies 0.17 eV above it."]}}